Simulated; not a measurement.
{"formula": "Sc2Pt5Al", "space_group": "Pbam", "property": "orbital make-up of the electronic states", "method": {"name": "r²SCAN, with Löwdin's projections of the states", "program": "our DFT code", "known_error": "In our tests on 61 crystals, our DFT code and VASP agreed within 0.05 eV on a centre and 1 point on a share nine times in ten, but another choice of orbitals often changes a share by 10 to 60% of itself, and typically moves a centre by 0.1 eV, or by 0.3 for an early metal's d and 0.7 for a metal's p."}, "notes": ["Our DFT code projects the states on free atoms' orbitals, made orthogonal by Löwdin's method, and our own script averages over energy, so counts and shares are approximate.", "A shell's centre is the mean energy of the middle 80% of its filled states, over all its element's atoms, and its marks are the means around their 10% and 90% points. Its count includes its share of the bonds, so a formally empty shell has one too.", "Energies are from the Fermi level, and states are counted down to −12 eV, or −17 for Sc 3d and Al 3p. A shell may have gaps between its marks, so its centre is a mean and needn't be a level. Weight in a distant band can pull a mark far out, and the centre too.", "Densities of states are of both spins, and are converged to about 5%, except beside narrow peaks and in dips. Those at the Fermi level are averaged over about 0.1 eV, so beside a steep edge they take in its tail.", "The rest of the states lies in shells that aren't named, such as most elements' outer s, or in no orbital, as between the atoms. Most metals' empty p shells aren't projected on, so their neighbours' counts and shares take in part of that weight.", "The d shell of Sc is wide enough to take in part of the neighbours' states, so its weight in the filled states and at the Fermi level can be too high.", "These states are calculated without spin–orbit coupling, which would split Pt 5d."], "values": {"filled_shells": {"Sc 3d": {"electrons_per_atom": 1.8, "centre_eV": -3.98, "lower_mark_eV": -6.5, "upper_mark_eV": -1.3}, "Pt 5d": {"electrons_per_atom": 9.0, "centre_eV": -4.16, "lower_mark_eV": -6.1, "upper_mark_eV": -2.2}, "Al 3p": {"electrons_per_atom": 2.4, "centre_eV": -4.59, "lower_mark_eV": -7.4, "upper_mark_eV": -1.3}}, "states_at_the_fermi_level_per_eV_per_atom": 0.58, "mean_states_per_eV_per_atom_in_ranges_from_the_fermi_level": {"−1.5 to 0 eV": 0.25, "−0.3 to 0 eV": 0.36, "0 to 0.3 eV": 0.58, "0 to 1.5 eV": 0.66}, "shares_at_the_fermi_level_percent": {"Pt 5d": 40, "Sc 3d": 17, "Al 3p": 7, "the rest": 36}, "states_at_the_fermi_level_per_eV_per_atom_of_its_element": {"Sc 3d": 0.41, "Pt 5d": 0.37, "Al 3p": 0.31}}, "structure": {"cell": {"a": 5.588, "b": 11.11, "c": 4.074}, "sites": [["Sc", "4g", 0.1921, 0.1405, 0], ["Pt", "2b", 0, 0, 0.5], ["Pt", "4g", 0.1985, 0.3942, 0], ["Pt", "4h", 0.0511, 0.7424, 0.5], ["Al", "2d", 0, 0.5, 0.5]], "relaxed_in": "r²SCAN", "starting_structure": "a calculated one from the Alexandria database"}, "ground_state": {"method": "r²SCAN", "program": "our DFT code", "energy_above_hull_meV_per_atom": 3, "magnetic_order": "none"}, "notes_on_the_results": {"notes": ["Within 1.5 eV of the Fermi level the density of states, per eV and atom and averaged over about 0.1 eV, is highest (0.90) at the upper end of that range. Within 1.5 eV of the Fermi level it is lowest (0.076) at −0.45 eV."]}, "run_times": {"this_property": ["Our DFT code, r²SCAN single point with density of states (16 atoms, 252 k-points, 1,152-point k-mesh for the density of states): 51 s on 16 vCPUs (AMD EPYC)."]}}